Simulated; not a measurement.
{"formula": "ZrMnGe", "space_group": "Pnma", "property": "plasma frequency and Fermi velocity", "method": {"name": "r²SCAN", "program": "The DFT code and BoltzTraP2 26.3.1", "known_error": "In our tests on 28 metals, its plasma frequencies missed the measured ones by 13% in the median and were mostly too high, most of all in the magnets Fe and FeSn, at 1.7 and 2.6 times the measured."}, "notes": ["BoltzTraP2 interpolated the bands from 1176 irreducible k-points. The sums over the Fermi surface are at 300 K, without spin–orbit coupling. The plasma frequency is Drude's, unscreened. All electrons are taken to have one mean free path λ, which isn't calculated. Correlations that make electrons heavier are left out.", "These are the figures of the magnetic order that is given, and can change much with that order.", "The remaining notes are on the crystal's structure and ground state.", "A real form can lie above another if it is made at high pressure or temperature. DFT can also misrank two forms, as r²SCAN puts rutile above anatase, and hcp Co above bcc.", "r²SCAN can give a metal moments that are too large, or that the real one lacks, and can choose the wrong order.", "r²SCAN's large moments on Mn made several metals' volumes over 5% too large in our tests."], "caution": "Some of these results are doubtful; see the notes after them.", "structure": {"cell": {"a": 6.646, "b": 3.912, "c": 7.876}, "sites": [["Zr", "4c", 0.0257, 0.25, 0.1756], ["Mn", "4c", 0.1447, 0.25, 0.5606], ["Ge", "4c", 0.268, 0.25, 0.8712]], "relaxed_in": "r²SCAN", "starting_structure": "a calculated one from the Materials Project"}, "values": {"plasma_frequency_eV": 1.42, "rms_fermi_velocity_1e5_m_per_s": 2.31, "resistivity_times_mean_free_path_1e-16_ohm_m2": 58.0, "lowest_plasma_frequency_eV": 1.11, "highest_plasma_frequency_eV": 1.69, "resistivity_times_mean_free_path_along_best_axis_1e-16_ohm_m2": 43.1, "resistivity_times_mean_free_path_along_worst_axis_1e-16_ohm_m2": 90.3}, "ground_state": {"method": "r²SCAN", "program": "dft", "energy_above_hull_meV_per_atom": 6, "magnetic_order": "antiferromagnetic"}, "notes_on_the_results": {"notes": ["The plasma frequency is 1.69 eV along a, 1.41 along b and 1.11 along c, with a root mean square of 1.42.", "The resistivity times λ is 43.1 × 10⁻¹⁶ Ω m² along a, 57.3 along b and 90.3 along c, with a harmonic mean of 58.0.", "In this method it has few carriers, whose number rests on a slight overlap of the bands, so these figures are only rough.", "The remaining notes are on the crystal's structure and ground state.", "The crystal lies 6 meV per atom above another structure of this formula, one built by analogy with a form of HfMnGe, in space group P-62m.", "Against the structure on which the magnetic orders were first compared, the lowest one's relaxation strains the crystal by up to 1.9% and shifts atoms by up to 0.09 Å."]}, "run_times": {"this_property": ["r²SCAN single point with band energies, 8 runs (12 atoms, 450 k-points, spin-polarised): from 44 s (bands at 75 k-points) to 2.0 min (bands at 180 k-points) on 16 vCPUs, summing to 11 min.", "BoltzTraP2, band interpolation and Boltzmann transport, 4 runs (12 atoms, 12 bands): from 4 s (75 irreducible k-points) to 13 s (1,176 irreducible k-points) on 4 vCPUs (AMD EPYC), summing to 28 s.", "Together these used 2.9 vCPU-hours."]}}